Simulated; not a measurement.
{"formula": "TiPtZn", "space_group": "P6_3/mmc", "property": "magnetic ordering temperature, exchange couplings and magnons", "method": {"name": "r²SCAN linear response, with a classical Monte Carlo", "program": "The DFT code and UppASD 6.0.2"}, "notes": ["The spins are turned slightly, with all the electrons free to relax, and the energy is mapped on E = −Σ J e·e over pairs of unit vectors, so a positive J favours parallel spins.", "The model leaves out anisotropy, which can hold a collinear order against a small gain.", "The Curie–Weiss temperature is much rougher than an ordering temperature, and can have the wrong sign where couplings compete.", "A coupling's neighbours are the number of such pairs that an atom of its first site has, on average.", "The values leave out spin–orbit coupling."], "caution": "Some of these results are doubtful; see the notes after them.", "structure": {"cell": {"a": 4.394, "c": 5.316}, "sites": [["Ti", "2a", 0, 0, 0], ["Pt", "2c", "1/3", "2/3", 0.25], ["Zn", "2d", "1/3", "2/3", 0.75]], "relaxed_in": "r²SCAN", "starting_structure": "a calculated one, made by putting other elements into a structure from the Materials Project or the Crystallography Open Database and relaxing it with the learned potential PET-OMat"}, "values": {"neel_temperature_K": null, "mean_field_temperature_K": null, "curie_weiss_temperature_K": 60, "model_keeps_the_order": false, "magnon_bandwidth_meV": null, "mean_spins_with_what_they_induce_μB": {"Ti": 0.49}, "chief_couplings": [{"pair": "Ti–Ti", "distance_Å": 2.66, "neighbours": 1, "spins": "parallel", "J_meV": 26.6}, {"pair": "Ti–Ti", "distance_Å": 2.66, "neighbours": 1, "spins": "opposed", "J_meV": 4.9}, {"pair": "Ti–Ti", "distance_Å": 4.39, "neighbours": 6, "spins": "67% opposed", "J_meV": -0.8}, {"pair": "Ti–Ti", "distance_Å": 5.14, "neighbours": 6, "spins": "67% opposed", "J_meV": 0.26}, {"pair": "Ti–Ti", "distance_Å": 5.14, "neighbours": 2, "spins": "opposed", "J_meV": -0.19}, {"pair": "Ti–Ti", "distance_Å": 5.14, "neighbours": 4, "spins": "parallel", "J_meV": -0.11}, {"pair": "Ti–Ti", "distance_Å": 5.32, "neighbours": 2, "spins": "opposed", "J_meV": -6.4}, {"pair": "Ti–Ti", "distance_Å": 6.9, "neighbours": 12, "spins": "33% opposed", "J_meV": 0.32}, {"pair": "Ti–Ti", "distance_Å": 7.97, "neighbours": 1, "spins": "opposed", "J_meV": -3.1}, {"pair": "Ti–Ti", "distance_Å": 7.97, "neighbours": 1, "spins": "parallel", "J_meV": 0.1}]}, "ground_state": {"method": "r²SCAN", "program": "dft", "energy_above_hull_meV_per_atom": 36, "magnetic_order": "antiferromagnetic"}, "notes_on_the_results": {"notes": ["The state that began with all its spins parallel has lost its moments, and lies 16 meV per spin above this order in r²SCAN, which is far more than parallel spins do in the model. So its spins don't follow the model, and none of these values can be relied on.", "In this calculation it is a metal.", "All of one atom's couplings add up to: Ti +42.6 meV. In such a sum each counts as positive where it favours this order. The model fades them out between 12 and 24 Å, and each sum is of the faded ones, though the chief couplings are given whole. Pairs that the crystal's symmetry relates have different couplings in this order, which no Heisenberg model on a rigid lattice would give. One cause may be that the order strains the cell, so that the pairs' lengths differ from those listed by up to 0.05 Å. The couplings are therefore averaged for all but the magnons, and then add up to: Ti +19.5 meV. In the model, parallel spins lie 2.0 meV per spin above this order, with the structure held.", "Cooled in UppASD, the model ends in a spiral or canted state, 3.7 meV per spin below this order. That gain is 27.7% of the cooled state's energy. In that state the Ti–Ti pairs at 2.66 Å that are opposed in this order have a mean cosine of +0.43, and the Ti–Ti pairs at 2.66 Å that are parallel in this order have a mean cosine of +0.43.", "In a classical Monte Carlo (UppASD) the cooled state orders at 29 K, against 104 K in mean field. Since that state isn't the collinear order that was calculated, neither of its temperatures is given as a value. Couplings from small turns may not hold so far from the calculated order, so they suggest only that turning some spins would lower it. Moments this small change their size as they turn, which the model leaves out, so the temperatures may be wrong by a factor of two or more.", "The response is on a k-mesh of 675 points, with a smearing of 0.1 eV.", "A metal's distant couplings converge slowly. In our test on 142 metals of up to 16 atoms, by the force theorem, a k-mesh 1.5 times as fine, with the couplings faded out by 36 Å, changed the mean-field temperature by a median 1%. It changed those stiffnesses and magnon speeds that we would give as values by a median 3%, and one in ten by over 14%, and it reversed the order's stability against small turns in 9 of the metals.", "The remaining notes are on the crystal's structure and ground state.", "The crystal lies 36 meV per atom above another structure of this formula, one built by analogy with a form of TiNiZn, in space group Cmcm.", "Only some starts reach its moments, and DFT often gives such a metal moments that the real one lacks, so this one's may not be real.", "In its magnetic order, a distortion shifts atoms by up to 0.02 Å, which is averaged out in the structure that is given."]}, "run_times": {"this_property": ["r²SCAN single point (12 atoms, 80 k-points, spin-polarised, light settings): 20 s on 4 vCPUs (AMD EPYC).", "r²SCAN single point with exchange couplings (12 atoms, 675 k-points, spin-polarised): 12 min on 16 vCPUs (Intel Xeon).", "UppASD, classical Heisenberg Monte Carlo temperature scan with the model's ground state and spin waves (4 spins and 2,556 couplings per cell, supercells of some thousands of spins): 3.4 min on 4 vCPUs (AMD EPYC).", "Together these used 3.3 vCPU-hours."]}}